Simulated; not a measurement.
{"formula": "Hf2WAl", "space_group": "P4/mmm", "property": "Bader charges", "method": {"name": "r²SCAN, with Bader's analysis of the density", "program": "our DFT code", "known_error": "In our tests on over 100 crystals, our DFT code's and VASP's mean charges of an element differed by 0.01 e in the median, and by about 0.3 e at most, in perchlorates, where our DFT code's match a calculation with all the electrons."}, "notes": ["A Bader charge is not an oxidation state: in a salt it's usually smaller, and in an alloy it also counts how the atoms share the space.", "Our own script averages the atoms' charges, and gives any maximum of the density on a bond between two like atoms of a non-metal or metalloid to those atoms.", "Electrons between the atoms, as in an electride, count as an atom's unless the density has a maximum there.", "The values leave out spin–orbit coupling."], "structure": {"cell": {"a": 3.411, "c": 6.408}, "sites": [["Hf", "2g", 0, 0, 0.2393], ["W", "1c", 0.5, 0.5, 0], ["Al", "1d", 0.5, 0.5, 0.5]], "relaxed_in": "r²SCAN", "starting_structure": "a calculated one from the Alexandria database"}, "values": {"mean_charges_e": {"Hf": 1.11, "W": -1.48, "Al": -0.74}, "mean_basin_volumes_Å3": {"Hf": 15.4, "W": 23.8, "Al": 19.9}}, "ground_state": {"method": "r²SCAN", "program": "our DFT code", "energy_above_hull_meV_per_atom": 90, "magnetic_order": "none"}, "run_times": {"this_property": ["Our DFT code, r²SCAN single point with Bader charges (4 atoms, 2,744 k-points): 19 s on 4 vCPUs (AMD EPYC)."]}}